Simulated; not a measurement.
{"title": "Selective deposition: binding and first reactions of MoO₂Cl₂ [dichlorodioxomolybdenum] on amorphous TiO₂ with 4.1 OH per nm²", "notation": "A star marks what is bound to the surface.", "series": [{"series": "Selective deposition: MoO₂Cl₂ [dichlorodioxomolybdenum] on each surface", "what_changes": "the surface"}, {"series": "Selective deposition: each precursor on amorphous TiO₂ with 4.1 OH per nm²", "what_changes": "the precursor"}], "method": {"slab": "The slab is a free film of fixed area, which a learned potential quenched from the melt and r²SCAN+rVV10 relaxed. Its lower part is held, and its back is bare. r²SCAN+rVV10 chose the places of three split water molecules on top, and found none of the potential's annealed forms lower. For this record DFT relaxed all but the 47 held atoms of the slab's 117 (Ti₃₆H₆O₇₅), in a periodic cell of 13.00 by 13.00 Å at 120° (1.46 nm²) that is 30 Å high.", "dft": "Plane-wave PAW DFT, with a cutoff of 540 eV (around which the plane waves fade out), the Γ point alone, Gaussian smearing of 0.01 eV and a dipole correction. Each gas is one molecule in a box, at the same cutoff. Structures were converged on r²SCAN+rVV10's own forces, to 0.03 eV/Å unless a doubt says otherwise, by our optimiser, in which a learned potential only chooses the next point. Each energy is then a single point with a search for lower electronic states, magnetic ones included. The values in HSE06-D3(BJ), optB88-vdW, rev-vdW-DF2 and ωB97M-V are such single points on r²SCAN+rVV10's structures, and not those methods' own minima or saddles.", "search_for_poses": "Poses of the whole molecule were proposed by the learned potential PET-MAD-S 1.6.0 and another learned potential, from 208 starts and by brief heating. DFT relaxed 7 of the lowest. The bound state is the lowest that stayed whole, of those and of the reactions' own starts, and a lower one may exist.", "search_for_reactions": "The sorts of reaction were chosen by rule, from the molecule's groups and the face's sites. Each was searched with the potential PET-MAD (PET-MAD-S 1.6, learned from r²SCAN without spin), with D3(BJ) added, from many docked starts at a few sites of each kind and from the lowest poses, by climbing from half-made bonds and by driving them. A second search with a learned potential proposed further paths. DFT followed the likeliest paths of the likeliest sorts, going by their tops and by how firmly their products are held. A product is its own path's, and a lower one may lie at another site. A saddle has a negative curvature in DFT, and was followed down on both sides. No barrier was searched for between the gas, the bound state and a path's own start. A lower path, or another reaction altogether, may exist.", "warnings": "The optimiser's points go through the program's interface for dynamics, which can warn of a trajectory's energy whenever the search jumps to an unrelated structure. A real change of electronic state at a given structure shows against its single point, and is then listed as a doubt.", "states": "All of these are r²SCAN+rVV10's, unless a key names another method. An atom's number is its place in the cell, and a bonded neighbour is any atom within about 1.3 times the sum of the covalent radii, which at a saddle can be a mere contact. Energies count from the surface before the step, with any arriving gas far away. An imaginary wavenumber is from DFT's curvature along a direction that the optimiser's model gave, so its size is a lower limit. A slab's gap and edges are those of the whole thin slab at its k-points, surface states and underside included, so they aren't the material's own. Where a molecule has no bound empty level, its LUMO is a state of its box. The dipole is the whole cell's, and is positive where its positive end is on top. Lists of vibrations hold the other atoms still, and so can give a smaller imaginary one. Positions are those of the molecule and the atoms that hold it, with the vacuum along +z."}, "known_errors": ["This method's transition states missed our check against measurements: r²SCAN+rVV10 put 18 of 19, mostly of small molecules on silicon and metals, lower against the gas than experiments do, and was off by 0.38 eV on average (76% of their mean size, or 3.7 decades in a rate at 250 °C), and rev-vdW-DF2 by 0.30 eV (59%). A second check judged r²SCAN+rVV10's mean errors by pass marks that we fixed beforehand. Its measurements are mostly of small molecules, and its desorptions mostly of weakly bound ones, near 200 K. The 55 free-energy barriers to desorption from metals were 22% off, mostly too high, which passes, but is no better than guessing one value for all (rev-vdW-DF2 was 30% off, mostly too low, and misses). Without Au and Ag r²SCAN+rVV10's error is 32%, which would miss. The 31 on bare oxides and graphite were 18% off, which passes (rev-vdW-DF2 was 29% off, and misses). The 20 prefactors of desorption were 1.5 decades off, mostly too high, which only just passes, but is no better than guessing one value for all. The 16 free-energy barriers to a first reaction on metals were 26% off, mostly too low, which misses (rev-vdW-DF2 was 26% off, mostly too low, and misses). The 14 free-energy barriers to a layer's decomposition on metals were 51% off, mostly too high, which misses, and is no better than guessing one value for all (rev-vdW-DF2 was 50% off, and misses). The worst was four times too high, in a perfect layer that left its fragments no free site, and 3 more layers gave no value. The 10 chances that a precursor reacts at a collision were 4.2 decades off, too high in 8, which misses, and is no better than guessing one value for all (rev-vdW-DF2 was 4.0 decades off, too high in 8, and misses). About half of those references are our estimates from the dose that saturates a face, whereas the calculation is for its best site. The 12 chances that H₂ or CH₄ reacts at a collision with a metal were 1.6 decades off, too high in 12, which passes (rev-vdW-DF2 was 1.0 decades off, too high in 10, and passes). The 43 full layers' densities were 27% off, which misses. On metals the outcome was right for 42 of 43 molecules that react on heating, and 18 of 27 that leave whole, which misses. Another 5 of its slowest cases hadn't ended. No rate was checked for a precursor of Mo, Ru or Hf, on a native oxide, or for any precursor on a layer.", "In r²SCAN+rVV10, 39 bound states moved by 0.02 eV on average (1% of the binding), and by 0.2 eV at most. The tops of 34 fastest reactions moved by 0.11 eV (11% of the barrier): four were lower by 0.1 to 0.5 eV, and three were higher, the worst by 0.8 and 1.2 eV. Once a slower reaction's top fell by 0.5 eV, which made it the fastest. Both searches share their potentials and their rules for sites, so they can miss the same path.", "Outside the rates, energies are electronic ones, extrapolated to no smearing, with no zero-point, thermal or entropy terms and no spin–orbit coupling. They hold for this slab and coverage, and the slab's size wasn't varied for this case.", "The face is one ideal slab, without steps, defects or impurities other than any that its description names, and it carries one such molecule in each cell.", "These are calculated steps on ideal slabs, and no forecast of whether or where a film grows, even where the methods agree. A rule that we built on such steps called 22 of 50 published cases of selective deposition rightly (44%), where always saying “no selectivity” gets 25."], "doubts": ["Some of these results are doubtful; see the notes after them."], "binding": {"value": {"quantity": "adsorption energy, which is negative where it binds. With its sign turned it's the barrier to desorption, if none lies in the way of adsorption", "eV": {"r²SCAN+rVV10": -1.39, "HSE06-D3(BJ)": -1.43, "optB88-vdW": -1.27, "rev-vdW-DF2": -1.07, "ωB97M-V": -1.32}, "agreement": "The slab's 5 methods with dispersion agree on the sign, and span 0.36 eV, or 26% of r²SCAN+rVV10's value."}, "relaxed_poses_above_the_lowest_in_r²SCAN+rVV10_eV": "0.00, 0.06, 0.06, 0.08, 0.12, 0.13, 0.16. These are the relaxations' own energies, before any search for a lower magnetic state.", "held_by": "1 bond between its O and the face's Ti and 1 bond between its Mo and the face's O", "shortest_distances_Å": {"its O to the face's Ti": 2.08, "its Mo to the face's O": 2.14}, "its_most_stretched_bond": "Mo–Cl, by 5%", "states": {"the surface alone": {"bonded_neighbours_Å": {"Ti28": "O89 1.78, O38 1.84, O14 1.85, O102 2.05, O112 2.06", "O115": "H116 0.96, Ti100 1.81"}, "bader_charges_e": {"Ti28": 2.32, "O115": -1.13}, "gap_eV": {"r²SCAN+rVV10": 3.22, "HSE06-D3(BJ)": 4.4}, "band_edges_from_the_vacuum_eV": {"r²SCAN+rVV10": {"highest_filled": -7.82, "lowest_empty": -4.6}, "HSE06-D3(BJ)": {"highest_filled": -8.55, "lowest_empty": -4.15}}, "dipole_e_Å": 0.3}, "the free molecule": {"bonded_neighbours_Å": {"Mo118": "O120 1.68, O119 1.68, Cl122 2.25, Cl121 2.25", "O119": "Mo118 1.68"}, "bader_charges_e": {"Mo118": 2.46, "O119": -0.75}, "homo_lumo_gap_eV": {"r²SCAN+rVV10": 4.18, "HSE06-D3(BJ)": 5.28}}, "the bound molecule": {"bonded_neighbours_Å": {"Ti28": "O38 1.80, O89 1.81, O14 1.97, O112 2.07, O119 2.08, O102 2.15", "O115": "H116 0.97, Ti100 1.97, Mo118 2.14", "Mo118": "O120 1.66, O119 1.75, O115 2.14, Cl122 2.27, Cl121 2.36", "O119": "Mo118 1.75, Ti28 2.08"}, "bader_charges_e": {"Ti28": 2.36, "O115": -1.2, "Mo118": 2.58, "O119": -0.91, "sum over the atoms from the gas": -0.06}, "gap_eV": {"r²SCAN+rVV10": 3.01, "HSE06-D3(BJ)": 3.97}, "dipole_e_Å": -0.07}}, "vibrations": {"method": "r²SCAN+rVV10, harmonic, with imaginary wavenumbers written as negative", "moving_atoms": "HCl2MoO3", "zero_point_energy_less_the_reactants_eV": 0.07, "wavenumbers_per_cm": [3746, 1037, 1002, 850, 542, 451, 437, 402, 383, 332, 305, 252, 231, 184, 148, 140, 106, 85, 75, 49, 38]}, "positions_Å": "O14 9.94 -0.70 14.15; Ti28 9.14 -1.28 15.85; O38 10.51 -2.31 16.42; O89 7.90 -2.46 15.25; Ti100 6.16 -3.06 15.14; O102 7.76 0.37 15.73; O112 9.91 0.39 16.80; O115 5.70 -1.94 16.70; H116 4.75 -1.80 16.74; Mo118 6.62 -0.51 17.99; O119 8.08 -1.42 17.64; O120 5.95 -1.20 19.35; Cl121 4.90 0.78 17.01; Cl122 7.55 1.35 18.91"}, "reactions": [{"sort": "exchange of its Cl with the face's O–H", "equation": "O–H* + MoO₂Cl₂ → O–MoO₂Cl* + HCl", "reacting_bonds": {"where_the_path's_search_began": "at an O atom bonded to two Ti, with the proton of a neighbour, an OH bonded to two Ti", "bonds_to_form": ["H117–Cl121", "Mo118–O71"], "bonds_to_break": ["O50–H117"], "bonds_free_to_break_or_stay": ["Mo118–Cl121"]}, "outcome": "One saddle was found on the path.", "doubts": ["Some of these results are doubtful; see the notes after them."], "values": [{"quantity": "barrier, from the bound molecule to the highest saddle", "eV": {"r²SCAN+rVV10": 0.52, "HSE06-D3(BJ)": 0.36, "optB88-vdW": 0.49, "rev-vdW-DF2": 0.46, "ωB97M-V": 0.54}, "agreement": "The slab's 5 methods with dispersion span 0.18 eV, or 35% of r²SCAN+rVV10's value."}, {"quantity": "energy of the highest saddle, from the reactants apart", "eV": {"r²SCAN+rVV10": -0.87, "HSE06-D3(BJ)": -1.06, "optB88-vdW": -0.78, "rev-vdW-DF2": -0.62, "ωB97M-V": -0.78}, "agreement": "The slab's 5 methods with dispersion agree on the sign, and span 0.44 eV, or 51% of r²SCAN+rVV10's value."}, {"quantity": "reaction energy with all the products on the surface, from the reactants apart", "eV": {"r²SCAN+rVV10": -1.07, "HSE06-D3(BJ)": -1.3, "optB88-vdW": -1.04, "rev-vdW-DF2": -0.84, "ωB97M-V": -1.12}, "agreement": "The slab's 5 methods with dispersion agree on the sign, and span 0.46 eV, or 43% of r²SCAN+rVV10's value."}, {"quantity": "reaction energy with the by-product in the gas, from the reactants apart", "eV": {"r²SCAN+rVV10": -0.6, "HSE06-D3(BJ)": -0.85, "optB88-vdW": -0.55, "rev-vdW-DF2": -0.46, "ωB97M-V": -0.67}, "agreement": "The slab's 5 methods with dispersion agree on the sign, and span 0.39 eV, or 65% of r²SCAN+rVV10's value."}, {"quantity": "desorption energy of the by-product, which includes the surface's relaxation afterwards, with no barrier searched for", "eV": {"r²SCAN+rVV10": 0.47, "HSE06-D3(BJ)": 0.45, "optB88-vdW": 0.49, "rev-vdW-DF2": 0.38, "ωB97M-V": 0.45}, "agreement": "The slab's 5 methods with dispersion agree on the sign, and span 0.11 eV, or 23% of r²SCAN+rVV10's value."}], "notes": ["HSE06-D3(BJ)'s values are less sure, since the program warned of the path's start (dispersion reference change)."], "states": [{"state": "the path's start", "is": "a minimum", "energy_eV": -1.31, "lengths_Å": {"H117–Cl121": 2.53, "Mo118–O71": 2.04, "O50–H117": 0.97, "Mo118–Cl121": 2.86}, "bonded_neighbours_Å": {"O50": "H117 0.97, Ti55 1.91, Ti100 2.09", "O71": "Ti43 1.79, Ti100 2.12, Mo118 2.04", "H117": "O50 0.97", "Mo118": "O120 1.68, O119 1.69, O71 2.04, O115 2.28, Cl122 2.29, Cl121 2.86", "Cl121": "Ti100 2.45, Mo118 2.86"}, "bader_charges_e": {"O50": -1.23, "O71": -1.17, "H117": 0.63, "Mo118": 2.6, "Cl121": -0.66, "sum over the atoms from the gas": -0.1}, "gap_eV": {"r²SCAN+rVV10": 2.71, "HSE06-D3(BJ)": 3.81}, "dipole_e_Å": -0.15, "other_bonds_since_the_reactants": "Ti100–Cl121 and O115–Mo118 formed"}, {"state": "the saddle", "is": "a saddle", "energy_eV": -0.87, "lengths_Å": {"H117–Cl121": 1.45, "Mo118–O71": 2.04, "O50–H117": 1.35, "Mo118–Cl121": 3.34}, "angles_deg": {"O50–H117–Cl121": 155, "Mo118–Cl121–H117": 102, "Cl121–Mo118–O71": 68}, "imaginary_wavenumber_per_cm": 444, "bonded_neighbours_Å": {"O50": "Ti55 1.83, Ti100 1.94", "O71": "Ti43 1.82, Ti100 2.08, Mo118 2.04", "H117": "Cl121 1.45", "Mo118": "O120 1.68, O119 1.69, O71 2.04, O115 2.16, Cl122 2.29", "Cl121": "H117 1.45, Ti100 2.87"}, "bader_charges_e": {"O50": -1.15, "O71": -1.18, "H117": 0.48, "Mo118": 2.61, "Cl121": -0.54}, "gap_eV": {"r²SCAN+rVV10": 3.2, "HSE06-D3(BJ)": 4.37}, "dipole_e_Å": 0.01, "other_bonds_since_the_reactants": "Ti100–Cl121 and O115–Mo118 formed"}, {"state": "the path's end", "is": "a minimum", "energy_eV": -1.07, "lengths_Å": {"H117–Cl121": 1.3, "Mo118–O71": 2.05, "O50–H117": 2.84, "Mo118–Cl121": 3.45}, "bonded_neighbours_Å": {"O50": "Ti55 1.77, Ti100 1.86", "O71": "Ti43 1.82, Ti100 2.08, Mo118 2.05", "H117": "Cl121 1.30", "Mo118": "O120 1.68, O119 1.69, O71 2.05, O115 2.11, Cl122 2.30", "Cl121": "H117 1.30"}, "bader_charges_e": {"O50": -1.09, "O71": -1.18, "H117": 0.37, "Mo118": 2.62, "Cl121": -0.36}, "gap_eV": {"r²SCAN+rVV10": 3.25, "HSE06-D3(BJ)": 4.4}, "dipole_e_Å": 0.11, "other_bonds_since_the_reactants": "O115–Mo118 formed"}, {"state": "the surface after the step", "is": "a minimum", "lengths_Å": {"Mo118–O71": 2.06}, "bonded_neighbours_Å": {"O50": "Ti100 1.80, Ti55 1.81", "O71": "Ti43 1.83, Ti100 2.08, Mo118 2.06", "Mo118": "O120 1.68, O119 1.69, O71 2.06, O115 2.08, Cl122 2.30"}, "bader_charges_e": {"O50": -1.08, "O71": -1.18, "Mo118": 2.62}, "gap_eV": {"r²SCAN+rVV10": 3.22, "HSE06-D3(BJ)": 4.39}, "band_edges_from_the_vacuum_eV": {"r²SCAN+rVV10": {"highest_filled": -7.98, "lowest_empty": -4.76}, "HSE06-D3(BJ)": {"highest_filled": -8.71, "lowest_empty": -4.32}}, "dipole_e_Å": 0.16, "other_bonds_since_the_reactants": "O115–Mo118 formed"}, {"state": "the leaving gas", "is": "a molecule of HCl", "lengths_Å": {"H117–Cl121": 1.28}, "bonded_neighbours_Å": {"H117": "Cl121 1.28", "Cl121": "H117 1.28"}, "bader_charges_e": {"H117": 0.29, "Cl121": -0.29}, "homo_lumo_gap_eV": {"r²SCAN+rVV10": 7.77, "HSE06-D3(BJ)": 8.29}}], "vibrations_at_its_top": {"method": "r²SCAN+rVV10, harmonic, with imaginary wavenumbers written as negative", "moving_atoms": "H2Cl2MoO5", "zero_point_energy_less_the_reactants_eV": -0.09, "wavenumbers_per_cm": [3807, 1301, 1021, 980, 849, 839, 758, 715, 597, 557, 517, 456, 443, 389, 360, 321, 299, 254, 208, 195, 187, 139, 122, 116, 96, 81, 50, 44, 18, -369]}, "positions_Å": {"the saddle": "Ti43 -2.99 6.44 14.37; O50 0.62 6.97 13.88; Ti55 1.52 7.28 12.31; O71 -1.73 6.88 15.60; Ti100 -0.14 8.16 15.21; O115 -0.68 8.36 17.11; H117 1.04 6.22 14.91; Mo118 -1.77 6.57 17.61; O119 -1.82 4.89 17.45; O120 -3.34 7.05 17.97; Cl121 1.23 5.91 16.32; Cl122 -0.61 6.79 19.58", "the surface after the step": "Ti43 -2.99 6.45 14.37; O50 0.61 6.96 13.82; Ti55 1.53 7.27 12.30; O71 -1.74 6.93 15.61; Ti100 -0.07 8.05 15.09; O115 -0.01 7.49 17.04; Mo118 -1.64 6.31 17.57; O119 -1.81 4.67 17.20; O120 -3.15 6.92 17.99; Cl122 -0.54 6.25 19.59"}, "notes_on_the_results": {"doubts": ["At the path's start Mo118–Cl121 parted already. No saddle was located for that, and one may lie higher."]}}, {"sort": "scission of its Mo–Cl bond", "equation": "MoO₂Cl₂ → MoO₂Cl* + Cl*", "reacting_bonds": {"where_the_path's_search_began": "with the molecule's Mo brought to an O atom bonded to two Ti, and its Cl to a Ti atom bonded to four O, across the bond between those", "bonds_to_form": ["Mo118–O38", "Cl122–Ti67"], "bonds_to_break": ["Mo118–Cl122"], "bonds_free_to_break_or_stay": ["O38–Ti67"]}, "outcome": "One saddle was found on the path.", "values": [{"quantity": "barrier, from the bound molecule to the highest saddle", "eV": {"r²SCAN+rVV10": 0.36, "HSE06-D3(BJ)": 0.58, "optB88-vdW": 0.44, "rev-vdW-DF2": 0.44, "ωB97M-V": 0.4}, "agreement": "The slab's 5 methods with dispersion span 0.22 eV, or 61% of r²SCAN+rVV10's value."}, {"quantity": "energy of the highest saddle, from the reactants apart", "eV": {"r²SCAN+rVV10": -1.03, "HSE06-D3(BJ)": -0.84, "optB88-vdW": -0.82, "rev-vdW-DF2": -0.63, "ωB97M-V": -0.92}, "agreement": "The slab's 5 methods with dispersion agree on the sign, and span 0.40 eV, or 39% of r²SCAN+rVV10's value."}, {"quantity": "reaction energy with all the products on the surface, from the reactants apart", "eV": {"r²SCAN+rVV10": -1.14, "HSE06-D3(BJ)": -0.98, "optB88-vdW": -0.92, "rev-vdW-DF2": -0.74, "ωB97M-V": -1.03}, "agreement": "The slab's 5 methods with dispersion agree on the sign, and span 0.40 eV, or 35% of r²SCAN+rVV10's value."}], "notes": ["HSE06-D3(BJ)'s values are less sure, since the program warned of the saddle and the path's end (dispersion reference change)."], "states": [{"state": "the saddle", "is": "a saddle", "energy_eV": -1.03, "lengths_Å": {"Mo118–O38": 2.35, "Cl122–Ti67": 2.38, "Mo118–Cl122": 2.79, "O38–Ti67": 1.87}, "angles_deg": {"Cl122–Mo118–O38": 68, "Ti67–O38–Mo118": 95, "Mo118–Cl122–Ti67": 74, "O38–Ti67–Cl122": 85}, "imaginary_wavenumber_per_cm": 23, "bonded_neighbours_Å": {"O38": "Ti67 1.87, Ti28 1.93, Mo118 2.35", "Ti67": "O24 1.82, O74 1.86, O38 1.87, O109 2.21, O92 2.26, Cl122 2.38", "Mo118": "O120 1.67, O119 1.72, O109 1.98, O38 2.35, Cl121 2.34, Cl122 2.79", "Cl122": "Ti67 2.38, Mo118 2.79"}, "bader_charges_e": {"O38": -1.19, "Ti67": 2.3, "Mo118": 2.63, "Cl122": -0.61, "sum over the atoms from the gas": -0.12}, "gap_eV": {"r²SCAN+rVV10": 2.88, "HSE06-D3(BJ)": 3.96}, "dipole_e_Å": 0.02, "other_bonds_since_the_reactants": "Ti28–Cl121, Ti67–O92, Ti100–O119 and O109–Mo118 formed"}, {"state": "the path's end", "is": "a minimum", "energy_eV": -1.14, "lengths_Å": {"Mo118–O38": 2.1, "Cl122–Ti67": 2.25, "Mo118–Cl122": 3.6, "O38–Ti67": 1.96}, "bonded_neighbours_Å": {"O38": "Ti67 1.96, Ti28 2.01, Mo118 2.10", "Ti67": "O24 1.82, O74 1.91, O38 1.96, O92 2.19, O109 2.25, Cl122 2.25", "Mo118": "O120 1.66, O119 1.73, O109 1.96, O38 2.10, Cl121 2.39", "Cl122": "Ti67 2.25"}, "bader_charges_e": {"O38": -1.21, "Ti67": 2.29, "Mo118": 2.66, "Cl122": -0.56, "sum over the atoms from the gas": -0.08}, "gap_eV": {"r²SCAN+rVV10": 2.93, "HSE06-D3(BJ)": 3.93}, "dipole_e_Å": -0.1, "other_bonds_since_the_reactants": "Ti28–Cl121, Ti67–O92, Ti100–O119 and O109–Mo118 formed, and Ti67–O109 parted"}]}, {"sort": "addition of the face's O–H to its oxo ligand", "equation": "O–H* + MoO₂Cl₂ → O–MoOCl₂(OH)*", "reacting_bonds": {"where_the_path's_search_began": "at an OH bonded to one Ti, with that group's own hydrogen", "bonds_to_form": ["H110–O119", "Mo118–O109"], "bonds_to_break": ["O109–H110"]}, "outcome": "One saddle was found on the path. Another proposed path has a saddle 0.38 eV lower in r²SCAN+rVV10, but was passed over, as its product was poorer or its other stages higher or not found.", "values": [{"quantity": "barrier, from the bound molecule to the highest saddle", "eV": {"r²SCAN+rVV10": 1.38, "HSE06-D3(BJ)": 1.4, "optB88-vdW": 1.31, "rev-vdW-DF2": 1.27, "ωB97M-V": 1.53}, "agreement": "The slab's 5 methods with dispersion span 0.26 eV, or 19% of r²SCAN+rVV10's value."}, {"quantity": "energy of the highest saddle, from the reactants apart", "eV": {"r²SCAN+rVV10": -0.01, "HSE06-D3(BJ)": -0.02, "optB88-vdW": 0.05, "rev-vdW-DF2": 0.2, "ωB97M-V": 0.21}, "agreement": "The slab's 5 methods with dispersion lie on both sides of zero, and span 0.23 eV."}, {"quantity": "reaction energy with all the products on the surface, from the reactants apart", "eV": {"r²SCAN+rVV10": -1.22, "HSE06-D3(BJ)": -1.28, "optB88-vdW": -1.11, "rev-vdW-DF2": -0.94, "ωB97M-V": -1.1}, "agreement": "The slab's 5 methods with dispersion agree on the sign, and span 0.34 eV, or 28% of r²SCAN+rVV10's value."}], "notes": ["HSE06-D3(BJ)'s values are less sure, since the program warned of the saddle (dispersion reference change)."], "states": [{"state": "the saddle", "is": "a saddle", "energy_eV": -0.01, "lengths_Å": {"H110–O119": 1.17, "Mo118–O109": 2.1, "O109–H110": 1.28}, "angles_deg": {"O109–H110–O119": 131, "H110–O109–Mo118": 72}, "imaginary_wavenumber_per_cm": 1339, "bonded_neighbours_Å": {"O109": "Ti67 1.85, Mo118 2.10", "H110": "O119 1.17, Mo118 2.09", "Mo118": "O120 1.66, O119 1.79, O109 2.10, O92 2.52, H110 2.09, Cl121 2.27, Cl122 2.38", "O119": "H110 1.17, Mo118 1.79"}, "bader_charges_e": {"O109": -1.14, "H110": 0.63, "Mo118": 2.57, "O119": -0.92, "sum over the atoms from the gas": -0.07}, "gap_eV": {"r²SCAN+rVV10": 2.98, "HSE06-D3(BJ)": 4.02}, "dipole_e_Å": 0.08, "other_bonds_since_the_reactants": "Ti67–Cl122 and O92–Mo118 formed"}, {"state": "the path's end", "is": "a minimum", "energy_eV": -1.22, "lengths_Å": {"H110–O119": 0.99, "Mo118–O109": 1.84, "O109–H110": 3.34}, "bonded_neighbours_Å": {"O109": "Mo118 1.84, Ti67 1.89", "H110": "O119 0.99", "Mo118": "O120 1.66, O119 1.83, O109 1.84, Cl121 2.33, Cl122 2.53", "O119": "H110 0.99, Mo118 1.83"}, "bader_charges_e": {"O109": -1.02, "H110": 0.66, "Mo118": 2.65, "O119": -1.06, "sum over the atoms from the gas": -0.25}, "gap_eV": {"r²SCAN+rVV10": 2.87, "HSE06-D3(BJ)": 3.97}, "dipole_e_Å": 0.0, "other_bonds_since_the_reactants": "Ti67–Cl122 formed"}]}], "rates": {"about": "Rates are by transition-state theory, from each named method's energies on r²SCAN+rVV10's structures, with a value for each temperature. The spread is the range of the methods' logarithms. rev-vdW-DF2 and optB88-vdW are close kin, so their agreement shows little. Gases are ideal, with their translation, rigid rotation, symmetry number and spin. Calculated vibrations are r²SCAN+rVV10's harmonic ones, of the whole molecule and of the surface's light atoms that it engages. A small imaginary one counts as real, and any under 50 cm⁻¹ is raised to that. Estimated vibrations come from a rule of ours, which turns a gas's rigid motions into soft vibrations and is fitted to calculated ones, so their prefactors are only typical ones. On 919 calculated states, most of them outside that fit, it misses the free energy's thermal part by 12% on average (about 13-fold in a rate at 280 °C), and by far more with bulky ligands, so it's shifted to match a like calculated state where there is one. Every site is taken to cover 0.2 nm², to match the calculated one, to ignore its neighbours and to trap each molecule that strikes it while it's empty. Desorption follows from that by detailed balance. “At once” marks a constant over kT/h, about 10¹³ s⁻¹, where this theory fails and no spread is given. A reaction's rate is how fast an unreacted site is converted for good, if that were its only reaction. A product can fall back until its by-product leaves, or until a further step uses it up, which is assumed to take a second. Only the time that a site spends unreacted is counted, so a rate can exceed that step's. The rate includes the wait for a molecule, so it can't exceed the collisions, and methods that all reach that limit may still differ on the barrier. Tunnelling, other conformers and a weakly bound molecule's free gliding are left out, so the spread isn't the whole error. These are single steps on an ideal face, and not rates of growth.", "celsius": [150, 250, 350, 450], "gas_pressure_Pa": 10, "log10_collisions_with_a_site_per_second": [4.3, 4.2, 4.2, 4.1], "the_whole_molecule": {"vibrations": "calculated", "entropy_of_adsorption_J_per_mol_K_at_250_C_and_1_bar": -201, "desorption": {"log10_prefactor_per_second_at_250_C": 18.5, "arrhenius_activation_energy_eV_at_250_C": {"r²SCAN+rVV10": 1.26, "rev-vdW-DF2": 0.95, "optB88-vdW": 1.14, "HSE06-D3(BJ)": 1.3, "ωB97M-V": 1.19}, "log10_rate_constant_per_second": {"r²SCAN+rVV10": [3.4, 6.3, 8.2, 9.6], "rev-vdW-DF2": [7.1, 9.3, 10.8, 11.8], "optB88-vdW": [4.8, 7.5, 9.2, 10.5], "HSE06-D3(BJ)": [3.0, 5.9, 7.9, 9.4], "ωB97M-V": [4.2, 7.0, 8.8, 10.1], "spread": [4.1, 3.4, 2.9, 2.4]}}, "log10_share_of_sites_taken_if_it_did_not_react": {"r²SCAN+rVV10": [-0.1, -2.1, -4.1, -5.5], "rev-vdW-DF2": [-2.9, -5.1, -6.6, -7.7], "optB88-vdW": [-0.7, -3.2, -5.0, -6.3], "HSE06-D3(BJ)": [0.0, -1.7, -3.8, -5.2], "ωB97M-V": [-0.3, -2.8, -4.6, -6.0], "spread": [2.9, 3.4, 2.8, 2.5]}}, "reactions": [{"equation": "O–H* + MoO₂Cl₂ → O–MoO₂Cl* + HCl", "vibrations": "calculated", "over_its_transition_state_from_the_bound_molecule": {"log10_prefactor_per_second_at_250_C": 13.5, "arrhenius_activation_energy_eV_at_250_C": {"r²SCAN+rVV10": 0.39, "rev-vdW-DF2": 0.32, "optB88-vdW": 0.36, "HSE06-D3(BJ)": 0.23, "ωB97M-V": 0.4}, "log10_rate_constant_per_second": {"r²SCAN+rVV10": [8.9, 9.8, 10.4, 10.8], "rev-vdW-DF2": [9.7, 10.4, 10.9, 11.3], "optB88-vdW": [9.3, 10.1, 10.6, 11.1], "HSE06-D3(BJ)": [10.8, 11.3, 11.7, 11.9], "ωB97M-V": [8.7, 9.6, 10.3, 10.7], "spread": [2.1, 1.7, 1.4, 1.2]}}, "log10_reverse_rate_constant_per_second": {"r²SCAN+rVV10": [10.6, 10.9, 11.1, 11.3], "rev-vdW-DF2": [10.3, 10.7, 10.9, 11.1], "optB88-vdW": [9.9, 10.3, 10.6, 10.8], "HSE06-D3(BJ)": [10.2, 10.6, 10.8, 11.0], "ωB97M-V": [8.9, 9.6, 10.0, 10.3], "spread": [1.7, 1.3, 1.1, 1.0]}, "desorption_of_its_by_product": {"log10_prefactor_per_second_at_250_C": 15.2, "arrhenius_activation_energy_eV_at_250_C": {"r²SCAN+rVV10": 0.39, "rev-vdW-DF2": 0.3, "optB88-vdW": 0.41, "HSE06-D3(BJ)": 0.37, "ωB97M-V": 0.37}, "log10_rate_constant_per_second": {"r²SCAN+rVV10": [10.6, 11.5, 12.1, 12.5], "rev-vdW-DF2": [11.6, 12.3, 12.7, 13.1], "optB88-vdW": [10.4, 11.3, 11.9, 12.3], "HSE06-D3(BJ)": [10.8, 11.6, 12.2, 12.6], "ωB97M-V": [10.8, 11.7, 12.2, 12.6], "spread": [1.2, 1.0, 0.8, 0.8]}}, "log10_chance_that_a_colliding_molecule_reacts_before_it_leaves": {"r²SCAN+rVV10": [0.0, 0.0, 0.0, 0.0], "rev-vdW-DF2": [0.0, 0.0, -0.2, -0.6], "optB88-vdW": [0.0, 0.0, 0.0, -0.1], "HSE06-D3(BJ)": [0.0, 0.0, 0.0, 0.0], "ωB97M-V": [0.0, 0.0, 0.0, -0.1], "spread": [0.0, 0.0, 0.2, 0.6]}, "log10_rate_per_site_per_second_if_it_were_the_only_reaction": {"r²SCAN+rVV10": [4.3, 4.2, 4.2, 4.1], "rev-vdW-DF2": [4.3, 4.2, 3.9, 3.5], "optB88-vdW": [4.3, 4.2, 4.2, 4.0], "HSE06-D3(BJ)": [4.3, 4.2, 4.2, 4.1], "ωB97M-V": [4.3, 4.2, 4.2, 4.0], "spread": [0.0, 0.0, 0.3, 0.6]}}, {"equation": "MoO₂Cl₂ → MoO₂Cl* + Cl*", "note": "By r²SCAN+rVV10 at 150 °C its product mostly falls back, so its rate rests on the assumed further step, and would be higher if that is quicker.", "vibrations": "calculated and estimated", "over_its_transition_state_from_the_bound_molecule": {"log10_prefactor_per_second_at_250_C": 13.5, "log10_rate_constant_per_second": {"r²SCAN+rVV10": [10.2, 10.8, 11.2, 11.6], "rev-vdW-DF2": [9.3, 10.1, 10.6, 11.0], "optB88-vdW": [9.2, 10.0, 10.6, 11.0], "HSE06-D3(BJ)": [7.5, 8.7, 9.4, 10.0], "ωB97M-V": [9.8, 10.5, 11.0, 11.3], "spread": [2.7, 2.1, 1.8, 1.6]}}, "log10_rate_per_site_per_second_if_it_were_the_only_reaction": {"r²SCAN+rVV10": [-1.1, -2.9, -4.7, -5.9], "rev-vdW-DF2": [-5.0, -6.8, -7.9, -8.8], "optB88-vdW": [-2.9, -4.9, -6.4, -7.4], "HSE06-D3(BJ)": [-3.4, -4.4, -5.9, -7.0], "ωB97M-V": [-1.8, -3.9, -5.5, -6.7], "spread": [3.9, 3.9, 3.2, 2.9]}}, {"equation": "O–H* + MoO₂Cl₂ → O–MoOCl₂(OH)*", "note": "By r²SCAN+rVV10 at 250 °C its product mostly falls back, so its rate rests on the assumed further step, and would be higher if that is quicker.", "vibrations": "calculated and estimated", "over_its_transition_state_from_the_bound_molecule": {"log10_prefactor_per_second_at_250_C": 13.5, "log10_rate_constant_per_second": {"r²SCAN+rVV10": [-1.3, 1.5, 3.4, 4.8], "rev-vdW-DF2": [0.0, 2.6, 4.3, 5.6], "optB88-vdW": [-0.5, 2.2, 4.0, 5.3], "HSE06-D3(BJ)": [-1.6, 1.3, 3.3, 4.7], "ωB97M-V": [-3.1, 0.1, 2.2, 3.8], "spread": [3.1, 2.5, 2.1, 1.8]}}, "log10_rate_per_site_per_second_if_it_were_the_only_reaction": {"r²SCAN+rVV10": [-1.4, -2.1, -4.0, -5.4], "rev-vdW-DF2": [-3.1, -4.8, -6.3, -7.3], "optB88-vdW": [-1.3, -3.1, -4.9, -6.1], "HSE06-D3(BJ)": [-1.6, -1.6, -3.5, -5.0], "ωB97M-V": [-3.4, -3.3, -5.0, -6.2], "spread": [2.1, 3.2, 2.8, 2.3]}}]}, "notes_on_the_results": {"doubts": ["This is one patch of 1.5 nm² of one glass, whose sites differ from each other and from other patches'. It has a hollow about 5 Å deep. In r²SCAN+rVV10 its three water molecules gain 1.35, 1.05 and 0.44 eV in turn, so the last is too weakly bound to stay even in moist air, and the second would probably desorb in a hot, dry reactor.", "D3's coefficients for Mo switch near these structures, by a step of about 0.09 eV for each such atom, so HSE06-D3(BJ)'s values are less sure."]}, "run_times": ["placing of the adsorbate's starts, by geometry alone: 3 s on 4 vCPUs (AMD EPYC).", "relaxations with a learned potential, and not DFT, 2 runs (122 atoms): 1 to 27 s each on one shared H100.", "anneals by molecular dynamics, and relaxations with a learned potential, and not DFT, 4 runs (120 to 122 atoms): 34 to 61 s each on one shared H100.", "search for poses with the learned potential PET-MAD-S 1.6.0 and D3 (122 atoms): 1,374 s on 16 vCPUs (AMD EPYC).", "r²SCAN+rVV10 relaxation, with the learned potential PET-MAD choosing the steps, 14 runs (117 to 122 atoms): 47 to 183 s each on 16 vCPUs (AMD EPYC, Intel Xeon).", "r²SCAN+rVV10 single point, with a search for lower electronic states, 18 runs (117 to 122 atoms): 92 to 265 s each on 16 vCPUs (AMD EPYC).", "r²SCAN+rVV10 relaxation of a molecule in the DFT code, with the learned potential PET-MAD choosing the steps, 2 runs (2 to 5 atoms): 16 to 22 s each on 8 vCPUs (AMD EPYC).", "r²SCAN+rVV10 single point of a molecule in the DFT code, with a search for lower electronic states, 2 runs (2 to 5 atoms): 27 to 33 s each on 8 vCPUs (AMD EPYC, Intel Xeon).", "search for the step's paths with the learned potential PET-MAD and D3(BJ), 3 runs (122 atoms): 3,285 to 5,339 s each on 16 vCPUs (AMD EPYC, Intel Xeon).", "first guesses at the step's saddles with the learned potential PET-MAD and D3(BJ), 3 runs (122 atoms): 311 to 373 s each on 16 vCPUs (AMD EPYC, Intel Xeon).", "searches for saddles and their ends with a learned potential, and not DFT, 9 runs (122 atoms): 33 to 281 s each on one shared H100.", "turning groups about their bonds, with no energies, 3 runs: 1 to 2 s each on 4 vCPUs (AMD EPYC).", "checks of the proposed structures with the learned potential PET-MAD and D3(BJ), 3 runs (122 atoms): 260 to 551 s each on 8 vCPUs (AMD EPYC).", "r²SCAN+rVV10 search for saddles and their ends in the DFT code, with the learned potential PET-MAD choosing the steps, 3 runs (122 atoms): 1,405 to 2,707 s each on 16 vCPUs (AMD EPYC).", "rev-vdW-DF2 single point of a molecule in the DFT code, with a search for lower electronic states, 2 runs (2 to 5 atoms): 10 to 16 s each on 8 vCPUs (AMD EPYC).", "optB88-vdW single point of a molecule in the DFT code, with a search for lower electronic states, 2 runs (2 to 5 atoms): 15 to 17 s each on 8 vCPUs (AMD EPYC, Intel Xeon).", "HSE06-D3(BJ) single point of a molecule in the DFT code, with a search for lower electronic states, 2 runs (2 to 5 atoms): 11 to 23 s each on 8 vCPUs (AMD EPYC).", "ωB97M-V single point of a molecule in the DFT code, with a search for lower electronic states, 2 runs (2 to 5 atoms): 28 to 38 s each on 8 vCPUs (AMD EPYC).", "rev-vdW-DF2 single point, with a search for lower electronic states, 2 runs (117 to 122 atoms): 44 to 54 s each on 16 vCPUs (AMD EPYC).", "optB88-vdW single point, with a search for lower electronic states, 2 runs (117 to 122 atoms): 42 to 85 s each on 16 vCPUs (AMD EPYC, Intel Xeon).", "HSE06-D3(BJ) single point, with a search for lower electronic states, 2 runs (117 to 122 atoms): 22 to 24 s each on one H200.", "ωB97M-V single point, with a search for lower electronic states, 2 runs (117 to 122 atoms): 45 to 47 s each on one H200.", "rev-vdW-DF2 single points on 3 structures in the DFT code, with a search for lower electronic states, 2 runs (122 atoms): 159 to 192 s each on 16 vCPUs (AMD EPYC).", "optB88-vdW single points on 3 structures in the DFT code, with a search for lower electronic states, 2 runs (122 atoms): 157 to 180 s each on 16 vCPUs (AMD EPYC).", "HSE06-D3(BJ) single points on 3 structures in the DFT code, with a search for lower electronic states, 2 runs (122 atoms): 73 to 87 s each on one H200.", "ωB97M-V single points on 3 structures in the DFT code, with a search for lower electronic states, 2 runs (122 atoms): 151 to 158 s each on one H200.", "rev-vdW-DF2 single points on 4 structures in the DFT code, with a search for lower electronic states (122 atoms): 448 s on 16 vCPUs (Intel Xeon).", "optB88-vdW single points on 4 structures in the DFT code, with a search for lower electronic states (122 atoms): 352 s on 16 vCPUs (Intel Xeon).", "HSE06-D3(BJ) single points on 4 structures in the DFT code, with a search for lower electronic states (122 atoms): 78 s on one H200.", "ωB97M-V single points on 4 structures in the DFT code, with a search for lower electronic states (122 atoms): 184 s on one H200.", "r²SCAN+rVV10 force constants by finite differences in the DFT code, 7 runs (117 to 122 atoms): 141 to 748 s each on 16 vCPUs (AMD EPYC).", "r²SCAN+rVV10 force constants by finite differences in the DFT code, 2 runs (2 to 5 atoms): 35 to 143 s each on 8 vCPUs (AMD EPYC)."]}